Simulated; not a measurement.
{"formula": "ZnVO(PO4)", "space_group": "C2/c", "property": "band gap", "method": {"name": "HSE06, without phonons or spin–orbit coupling", "program": "dft", "known_error": "In our tests on seven magnetic oxides of Ti or V, HSE06's gap was 0.9 to 2.2 eV wider than the measured one."}, "notes": ["Whether the gap is direct is judged in the zone of the magnetic cell, which is twice as large as the crystal's primitive cell and folds its bands.", "Excitations within a partly filled d shell can absorb light far below this gap.", "The remaining notes are on the crystal's structure and ground state.", "r²SCAN+U can choose the wrong magnetic order, or give one to a crystal that really has none."], "values": {"band_gap_eV": 2.7, "gap_type": "indirect", "least_direct_gap_eV": 2.83, "sizes_of_the_largest_moments_within_atomic_spheres_μB": {"V": 1.51}}, "structure": {"cell": {"a": 7.268, "b": 8.1, "c": 7.074, "beta": 118.06}, "sites": [["Zn", "4e", 0, 0.3139, 0.25], ["V", "4a", 0, 0, 0], ["P", "4e", 0, 0.6428, 0.25], ["O", "4e", 0, 0.0865, 0.25], ["O", "8f", 0.0209, 0.2521, 0.5819], ["O", "8f", 0.1831, 0.4841, 0.8541]], "relaxed_in": "r²SCAN+U (U = 1 eV on V)", "starting_structure": "a calculated one from the Materials Project"}, "ground_state": {"method": "r²SCAN+U", "program": "dft", "energy_above_hull_meV_per_atom": 24, "band_gap_eV": 1.23, "magnetic_order": "antiferromagnetic"}, "run_times": {"this_property": ["HSE06 single point with band energies (32 atoms, 3×3×3 k-mesh, bands at 8 k-points, spin-polarised): 55 s on 16 vCPUs (AMD EPYC)."]}}